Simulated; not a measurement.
{"subject": "Diffusion of Mo along the coincidence interface of Cu(111) with Ru(0001)", "series": ["Solutes and the host's own atoms diffusing along the coincidence interface of Cu(111) with Ru(0001), in which the moving element changes", "Diffusion of Mo along interfaces of Cu (fcc), in which the liner or cap changes"], "method": "Plane-wave PAW r²SCAN, at a cutoff of 450 eV, with no spin–orbit coupling, zero-point energy, tunnelling or entropy. The periodic cell has 417 sites and one defect, 15.8 Å from its images. Its size is fixed, as are the atoms at its second interface, 14.7 Å away through the Cu and 8.7 Å on the other side. The perfect crystal's cell has 108 sites, and meshes that are about as dense. A learned potential proposed the defect's forms and the hops between them, some of several atoms at once, from 4.5 Å into the Cu, where heights are negative, to 1.0 Å beyond the interface. The guest wasn't tried on the sites of the Ru or inside that, where it may lie lower. An optimiser of ours then relaxed on r²SCAN's forces the forms that might be lowest, and the forms and saddles of the lowest routes, aiming at 0.03 eV/Å, on 2 k-points and with a Gaussian smearing of 0.25 eV. It passed by those of the host's hops that the potential, corrected by the case's DFT results, put about 0.3 eV or more under their route's top. Hops in which atoms pass from site to site in a ring round the cell were left out. Each relaxed hop was traced from end to end, in steps that move no atom by more than about 1 Å, so a short one may have no points but its ends and its top. No frequencies were calculated. Each energy is a single point on 12 k-points, with a search for lower electronic states, extrapolated from a smearing of 0.15 eV. There the program solves a few k-points and interpolates to the rest, and the search's trials take a coarser mesh. The other methods are such single points on r²SCAN's deciding structures, on 12 k-points, scaled to their own volume of Cu: PBEsol (360 eV, lengths × 0.9964) and RPBE (360 eV, lengths × 1.0269). Lengths, charges and moments are r²SCAN's. A route is a chain of hops that carries Mo on without end, at least partly along the named direction, and its migration barrier is its highest point over that defect's lowest form. A guest and its vacancy or extra atom travel together, within about half the cell's width, so routes on which they part are left out. Each activation energy counts from the lowest state in its own cell, so where the interface binds the mover it can have a higher one than the crystal and still carry more. An activation energy adds the cost of forming that defect from the lowest state of Mo in the same cell, with the host's atoms taken from or given to the perfect crystal.", "known_errors": "In random cases without a gap, a second search, twice as hard and on another potential, changed the easiest direction's value by 0.03 eV on average (2% of the mean value), and by over 0.1 eV in 4 of 32, and the other direction's by 0.02 eV on average (1% of the mean value), and by over 0.1 eV in 3 of 32. In tests, mostly of metals' grain boundaries, a new search in a cell of about twice the area changed the easiest direction's value by 0.15 eV on average (8% of the mean value), and by over 0.1 eV in 7 of 12, and the other direction's by 0.13 eV on average (6% of the mean value), and by over 0.1 eV in 3 of 11. One ordered boundary or interface at 0 K isn't a real one, which is more disordered and has many routes.", "lab_check": "This sort missed its lab check, of activation energies along wires' interfaces. Differences between liners or caps were off by 0.39 eV, or 128% of their measured size. Real liners and caps are often amorphous, and ours are crystals.", "clean_interface": {"method": "r²SCAN", "surface_cells_of_wire_and_partner": [13, 12], "angle_between_their_shortest_lattice_vectors_deg": 16.1, "wire_strain_percent": 0, "partner_principal_strains_percent": [-2.7, -2.7], "wire_thickness_A": 14.7, "partner_thickness_A": 8.7, "wire_atoms_in_a_full_layer": 13, "wire_atoms_added_at_the_interface": 0, "wires_outer_layers": [{"atoms": 13, "spacing_from_the_partners_first_layer_A": 2.29}], "pairs_across_the_interface": {"Cu-Ru": {"shortest_A": 2.47, "within_3.34_A": {"pairs_per_nm2": 58.4, "mean_A": 2.85}}}, "work_of_separation_J_m2": 3.27, "work_of_parting_one_layer_within_the_wire_J_m2": 3.22, "found_by": "learned potentials' searches over translations and the number of the wire's atoms, with the lowest forms relaxed in r²SCAN. The orientation and termination were chosen, and the interface was kept sharp."}, "doubts": ["This cell has three times the area of our usual one for this interface, in which a defect can join its own image, so other movers' values in that one aren't strictly comparable."], "in_the_perfect_crystal": [{"defect": "Mo on a site", "searched": {"PET-MAD": {"starts": 5, "forms": 1}, "r²SCAN": {"forms": 1}}, "forms": [{"form": "A", "Mo": {"neighbours_A": {"Cu": [2.57, 2.57, 2.57, 2.57, 2.57, 2.57, 2.57, 2.57, 2.57, 2.57, 2.57, 2.57]}, "next_atom_beyond_those_A": 3.57, "Voronoi_volume_A3": 12.0, "from_the_nearest_Cu_site_A": 0.0, "Bader_charge_e": 0.55, "moment_muB": 0.0}, "over_the_lowest_form_eV": {"r²SCAN": 0.0}}], "lowest_form_over_the_lowest_state_of_Mo_here_eV": {"r²SCAN": 0.0, "PBEsol": 0.0, "RPBE": 0.0}}, {"defect": "Mo in place of Cu, with one Cu vacancy", "searched": {"PET-MAD": {"starts": 20, "forms": 6, "paths": 9}, "r²SCAN": {"forms": 6, "paths": 2}}, "forms": [{"form": "A", "Mo": {"neighbours_A": {"Cu": [2.56, 2.57, 2.57, 2.57, 2.57, 2.57, 2.57, 2.58, 2.58, 2.58, 2.58, 2.58]}, "next_atom_beyond_those_A": 3.56, "Voronoi_volume_A3": 12.1, "from_the_nearest_Cu_site_A": 0.02, "Bader_charge_e": 0.55, "moment_muB": 0.0}, "emptiest_Cu_site_before_it_was_emptied": {"neighbours_A": {"Cu": [2.53, 2.53, 2.53, 2.53, 2.53, 2.53, 2.53, 2.53, 2.53, 2.53, 2.53, 2.53]}, "next_atom_beyond_those_A": 3.58, "Voronoi_volume_A3": 11.4}, "nearest_atom_to_that_site_now_A": 2.47, "Mo_to_that_A": 4.36, "over_the_lowest_form_eV": {"r²SCAN": 0.0}}, {"form": "B", "Mo": {"neighbours_A": {"Cu": [2.56, 2.57, 2.57, 2.57, 2.57, 2.57, 2.57, 2.57, 2.57, 2.57, 2.57, 2.57]}, "next_atom_beyond_those_A": 3.57, "Voronoi_volume_A3": 12.0, "from_the_nearest_Cu_site_A": 0.0, "Bader_charge_e": 0.54, "moment_muB": 0.08}, "emptiest_Cu_site_before_it_was_emptied": {"neighbours_A": {"Cu": [2.53, 2.53, 2.53, 2.53, 2.53, 2.53, 2.53, 2.53, 2.53, 2.53, 2.53, 2.53]}, "next_atom_beyond_those_A": 3.58, "Voronoi_volume_A3": 11.4}, "nearest_atom_to_that_site_now_A": 2.49, "Mo_to_that_A": 3.58, "over_the_lowest_form_eV": {"r²SCAN": 0.06}}, {"form": "C", "Mo": {"neighbours_A": {"Cu": [2.53, 2.53, 2.53, 2.53, 2.57, 2.57, 2.61, 2.61, 2.61, 2.61, 2.63]}, "next_atom_beyond_those_A": 3.44, "Voronoi_volume_A3": 13.1, "from_the_nearest_Cu_site_A": 0.12, "Bader_charge_e": 0.58, "moment_muB": 0.87}, "emptiest_Cu_site_before_it_was_emptied": {"neighbours_A": {"Cu": [2.53, 2.53, 2.53, 2.53, 2.53, 2.53, 2.53, 2.53, 2.53, 2.53, 2.53, 2.53]}, "next_atom_beyond_those_A": 3.58, "Voronoi_volume_A3": 11.4}, "nearest_atom_to_that_site_now_A": 2.4, "Mo_to_that_A": 2.4, "over_the_lowest_form_eV": {"r²SCAN": 0.06}}, {"form": "D", "Mo": {"neighbours_A": {"Cu": [2.56, 2.57, 2.57, 2.57, 2.57, 2.57, 2.58, 2.58, 2.58, 2.58, 2.59, 2.6]}, "next_atom_beyond_those_A": 3.56, "Voronoi_volume_A3": 12.1, "from_the_nearest_Cu_site_A": 0.02, "Bader_charge_e": 0.56, "moment_muB": 0.46}, "emptiest_Cu_site_before_it_was_emptied": {"neighbours_A": {"Cu": [2.53, 2.53, 2.53, 2.53, 2.53, 2.53, 2.53, 2.53, 2.53, 2.53, 2.53, 2.53]}, "next_atom_beyond_those_A": 3.58, "Voronoi_volume_A3": 11.4}, "nearest_atom_to_that_site_now_A": 2.43, "Mo_to_that_A": 5.03, "over_the_lowest_form_eV": {"r²SCAN": 0.07}}], "lowest_form_over_the_lowest_state_of_Mo_here_eV": {"r²SCAN": 1.12, "PBEsol": 1.21, "RPBE": 0.97}, "main_hops": [{"hop": 1, "between_forms": ["C", "C"], "atoms_that_move_A": [["Mo", 2.28]], "Mo_at_the_top": {"neighbours_A": {"Cu": [2.43, 2.43, 2.43, 2.44, 2.75, 2.76, 2.76, 2.76]}, "next_atom_beyond_those_A": 3.27, "Voronoi_volume_A3": 15.1, "Bader_charge_e": 0.64, "moment_muB": 1.7}, "top_over_its_two_ends_eV": {"r²SCAN": [0.79, 0.79]}, "top_over_the_lowest_form_eV": {"r²SCAN": 0.86}}], "lowest_route_in_any_direction": {"hops_in_a_repeat": 5, "repeat_A": 2.53, "highest_hop": 1, "migration_barrier_eV": {"r²SCAN": 0.86, "PBEsol": 0.96, "RPBE": 0.9}}}, {"defect": "Mo as an interstitial, or on a site beside an interstitial Cu atom", "not_calculated": "The learned potential put this defect's forms, and any routes that it found, over 1 eV above another's."}], "at_the_interface": [{"defect": "Mo on a site", "searched": {"PET-MAD": {"starts": 26, "forms": 10}, "r²SCAN": {"forms": 3}}, "forms": [{"form": "A", "Mo": {"height_A": -0.89, "neighbours_A": {"Ru": [2.41, 2.57, 2.65], "Cu": [2.52, 2.62, 2.64, 2.64, 2.64, 2.67, 2.71, 2.74, 2.78]}, "next_atom_beyond_those_A": 3.52, "Voronoi_volume_A3": 12.8, "from_the_nearest_Cu_site_A": 0.23, "Bader_charge_e": 0.68, "moment_muB": 0.0}, "over_the_lowest_form_eV": {"r²SCAN": 0.0}}], "lowest_form_over_the_lowest_state_of_Mo_here_eV": {"r²SCAN": 0.0, "PBEsol": 0.0, "RPBE": 0.0}}, {"defect": "Mo in place of Cu, with one Cu vacancy", "searched": {"PET-MAD": {"starts": 280, "forms": 254, "paths": 207}, "r²SCAN": {"forms": 17, "paths": 11, "further_tops_looked_at": 5}}, "forms": [{"form": "A", "Mo": {"height_A": -0.89, "neighbours_A": {"Ru": [2.42, 2.58, 2.62], "Cu": [2.55, 2.63, 2.64, 2.64, 2.65, 2.69, 2.71, 2.71, 2.77]}, "next_atom_beyond_those_A": 3.56, "Voronoi_volume_A3": 12.9, "from_the_nearest_Cu_site_A": 0.24, "Bader_charge_e": 0.69, "moment_muB": 0.0}, "emptiest_Cu_site_before_it_was_emptied": {"height_A": -1.24, "neighbours_A": {"Cu": [2.44, 2.46, 2.49, 2.51, 2.51, 2.51, 2.53, 2.59, 2.6], "Ru": [2.47]}, "next_atom_beyond_those_A": 3.17, "Voronoi_volume_A3": 12.2}, "nearest_atom_to_that_site_now_A": 2.25, "Mo_to_that_A": 4.52, "over_the_lowest_form_eV": {"r²SCAN": 0.0}}, {"form": "B", "Mo": {"height_A": -0.88, "neighbours_A": {"Ru": [2.42, 2.59, 2.6], "Cu": [2.54, 2.6, 2.63, 2.64, 2.66, 2.71, 2.72, 2.75, 2.76]}, "next_atom_beyond_those_A": 3.58, "Voronoi_volume_A3": 12.9, "from_the_nearest_Cu_site_A": 0.26, "Bader_charge_e": 0.68, "moment_muB": 0.0}, "emptiest_Cu_site_before_it_was_emptied": {"height_A": -1.24, "neighbours_A": {"Cu": [2.44, 2.46, 2.49, 2.51, 2.51, 2.51, 2.53, 2.59, 2.6], "Ru": [2.47]}, "next_atom_beyond_those_A": 3.17, "Voronoi_volume_A3": 12.2}, "nearest_atom_to_that_site_now_A": 2.26, "Mo_to_that_A": 5.08, "over_the_lowest_form_eV": {"r²SCAN": 0.07}}, {"form": "C", "Mo": {"height_A": -0.93, "neighbours_A": {"Ru": [2.48, 2.51, 2.62], "Cu": [2.58, 2.6, 2.62, 2.64, 2.65, 2.66, 2.73, 2.75]}, "next_atom_beyond_those_A": 3.5, "Voronoi_volume_A3": 13.9, "from_the_nearest_Cu_site_A": 0.22, "Bader_charge_e": 0.69, "moment_muB": 0.0}, "emptiest_Cu_site_before_it_was_emptied": {"height_A": -1.15, "neighbours_A": {"Cu": [2.44, 2.46, 2.47, 2.48, 2.52, 2.6, 2.6, 2.61, 2.63], "Ru": [2.51, 2.84, 3.04]}, "next_atom_beyond_those_A": 3.45, "Voronoi_volume_A3": 12.2}, "nearest_atom_to_that_site_now_A": 2.23, "Mo_to_that_A": 2.32, "over_the_lowest_form_eV": {"r²SCAN": 0.36}}, {"form": "D", "Mo": {"height_A": -0.88, "neighbours_A": {"Ru": [2.39, 2.49, 2.67], "Cu": [2.53, 2.55, 2.57, 2.82, 2.85, 2.86]}, "next_atom_beyond_those_A": 3.09, "Voronoi_volume_A3": 14.9, "from_the_nearest_Cu_site_A": 0.81, "Bader_charge_e": 0.74, "moment_muB": 0.0}, "emptiest_Cu_site_before_it_was_emptied": {"height_A": -1.08, "neighbours_A": {"Cu": [2.47, 2.47, 2.47, 2.55, 2.55, 2.55, 2.6, 2.6, 2.6], "Ru": [2.68, 2.68, 2.68]}, "next_atom_beyond_those_A": 3.63, "Voronoi_volume_A3": 12.0}, "nearest_atom_to_that_site_now_A": 1.78, "Mo_to_that_A": 1.78, "over_the_lowest_form_eV": {"r²SCAN": 0.43}}, {"form": "E", "Mo": {"height_A": -0.95, "neighbours_A": {"Ru": [2.52, 2.52, 2.58], "Cu": [2.56, 2.57, 2.58, 2.64, 2.66, 2.66, 2.67, 2.67, 2.67]}, "next_atom_beyond_those_A": 3.65, "Voronoi_volume_A3": 12.5, "from_the_nearest_Cu_site_A": 0.15, "Bader_charge_e": 0.67, "moment_muB": 0.0}, "emptiest_Cu_site_before_it_was_emptied": {"height_A": -1.1, "neighbours_A": {"Cu": [2.41, 2.49, 2.53, 2.54, 2.57, 2.57, 2.57, 2.58, 2.61], "Ru": [2.56, 2.76, 2.87]}, "next_atom_beyond_those_A": 3.53, "Voronoi_volume_A3": 12.2}, "nearest_atom_to_that_site_now_A": 2.14, "Mo_to_that_A": 4.24, "over_the_lowest_form_eV": {"r²SCAN": 0.57}}, {"form": "F", "Mo": {"height_A": -0.94, "neighbours_A": {"Ru": [2.45, 2.55, 2.56], "Cu": [2.54, 2.56, 2.61, 2.63, 2.66, 2.66, 2.68, 2.71]}, "next_atom_beyond_those_A": 3.67, "Voronoi_volume_A3": 13.2, "from_the_nearest_Cu_site_A": 0.16, "Bader_charge_e": 0.66, "moment_muB": 0.0}, "emptiest_Cu_site_before_it_was_emptied": {"height_A": -1.12, "neighbours_A": {"Cu": [2.41, 2.44, 2.5, 2.53, 2.55, 2.57, 2.59, 2.6, 2.63], "Ru": [2.56, 2.68]}, "next_atom_beyond_those_A": 3.18, "Voronoi_volume_A3": 12.2}, "nearest_atom_to_that_site_now_A": 2.25, "Mo_to_that_A": 2.54, "over_the_lowest_form_eV": {"r²SCAN": 0.61}}], "lowest_form_over_the_lowest_state_of_Mo_here_eV": {"r²SCAN": 0.76, "PBEsol": 0.86, "RPBE": 0.73}, "main_hops": [{"hop": 1, "between_forms": ["C", "D"], "atoms_that_move_A": [["Mo", 1.61]], "Mo_at_the_top": {"height_A": -0.9, "neighbours_A": {"Ru": [2.42, 2.43], "Cu": [2.52, 2.53, 2.54]}, "next_atom_beyond_those_A": 2.8, "Voronoi_volume_A3": 14.9, "Bader_charge_e": 0.71, "moment_muB": -0.0}, "top_over_its_two_ends_eV": {"r²SCAN": [0.38, 0.3]}, "top_over_the_lowest_form_eV": {"r²SCAN": 0.73}}, {"hop": 2, "between_forms": ["one that isn't listed", "one that isn't listed"], "atoms_that_move_A": [["Cu", 2.51]], "Cu_at_the_top": {"height_A": -1.12, "neighbours_A": {"Cu": [2.3, 2.34, 2.35, 2.7, 2.75, 2.81], "Ru": [2.53, 2.6]}, "next_atom_beyond_those_A": 3.0, "Voronoi_volume_A3": 14.3, "Bader_charge_e": 0.04, "moment_muB": 0.0}, "top_over_the_lowest_form_eV": {"r²SCAN": 0.86}}, {"hop": 3, "between_forms": ["one that isn't listed", "one that isn't listed"], "atoms_that_move_A": [["Cu", 2.89]], "Cu_at_the_top": {"height_A": -1.13, "neighbours_A": {"Cu": [2.28, 2.4, 2.56, 2.72], "Mo": [2.49], "Ru": [2.51, 2.82, 2.83]}, "next_atom_beyond_those_A": 2.95, "Voronoi_volume_A3": 14.5, "Bader_charge_e": -0.02, "moment_muB": -0.0}, "top_over_the_lowest_form_eV": {"r²SCAN": 0.88}}, {"hop": 4, "between_forms": ["one that isn't listed", "F"], "atoms_that_move_A": [["Cu", 2.67]], "Cu_at_the_top": {"height_A": -1.15, "neighbours_A": {"Cu": [2.31, 2.38, 2.4, 2.53], "Ru": [2.48]}, "next_atom_beyond_those_A": 2.84, "Voronoi_volume_A3": 14.5, "Bader_charge_e": 0.08, "moment_muB": -0.0}, "top_over_the_lowest_form_eV": {"r²SCAN": 0.9}}, {"hop": 5, "between_forms": ["F", "E"], "atoms_that_move_A": [["Cu", 1.97]], "Cu_at_the_top": {"height_A": -1.06, "neighbours_A": {"Cu": [2.38, 2.4, 2.46, 2.69, 2.75, 2.96], "Ru": [2.59, 2.6]}, "next_atom_beyond_those_A": 3.06, "Voronoi_volume_A3": 15.2, "Bader_charge_e": 0.09, "moment_muB": -0.0}, "top_over_its_two_ends_eV": {"r²SCAN": [0.3, 0.34]}, "top_over_the_lowest_form_eV": {"r²SCAN": 0.91}}], "lowest_route_along_[-101]": {"hops_in_a_repeat": 20, "repeat_A": {"[-101]": 2.53, "[1-21]": 8.76}, "highest_hop": 5, "migration_barrier_eV": {"r²SCAN": 0.91, "PBEsol": 0.92, "RPBE": 0.83}}, "lowest_route_along_[1-21]": {"hops_in_a_repeat": 20, "repeat_A": {"[-101]": 2.53, "[1-21]": 8.76}, "highest_hop": 5, "migration_barrier_eV": {"r²SCAN": 0.91, "PBEsol": 0.92, "RPBE": 0.83}}}, {"defect": "Mo as an interstitial, or on a site beside an interstitial Cu atom", "not_calculated": "The learned potential put this defect's forms, and any routes that it found, over 1 eV above another's."}], "result": {"in the perfect crystal": {"carried_in_r²SCAN_by": "Mo in place of Cu, with one Cu vacancy", "activation_energy_eV": {"r²SCAN": 1.97, "PBEsol": 2.17, "RPBE": 1.87}}, "along [-101]": {"carried_in_r²SCAN_by": "Mo in place of Cu, with one Cu vacancy", "activation_energy_eV": {"r²SCAN": 1.67, "PBEsol": 1.78, "RPBE": 1.56}}, "along [1-21]": {"carried_in_r²SCAN_by": "Mo in place of Cu, with one Cu vacancy", "activation_energy_eV": {"r²SCAN": 1.67, "PBEsol": 1.78, "RPBE": 1.56}}, "segregation_energy_eV_negative_if_bound": {"r²SCAN": -1.27, "PBEsol": -1.2, "RPBE": -1.24}, "easiest_top_over_the_lowest_state_in_the_perfect_crystal_eV": {"r²SCAN": 0.4, "PBEsol": 0.58, "RPBE": 0.32}, "easiest_direction_less_the_perfect_crystal_eV": {"r²SCAN": -0.31, "PBEsol": -0.39, "RPBE": -0.32}, "agreement": "The methods agree on the sign. In r²SCAN, PBEsol and RPBE the activation energy is lower along the interface. They span 0.08 eV, or 21% of the largest.", "with_the_segregation_energy_counted": {"about": "That difference plus the segregation energy is the change in the activation energy of the flux of Mo, while it's dilute and in equilibrium with the perfect crystal. A strongly bound one soon fills its sites, and then gains less.", "easiest_direction_less_the_perfect_crystal_eV": {"r²SCAN": -1.57, "PBEsol": -1.59, "RPBE": -1.56}, "agreement": "The methods agree on the sign. In r²SCAN, PBEsol and RPBE that flux has a lower activation energy along the interface. They span 0.03 eV, or 2% of the largest."}, "log10_rates": {"about": "The common logarithm of (kT/h) exp(−E/kT), per second, with that activation energy as E. The prefactor is assumed, and entropies and correlation are left out, so it may be off by a few powers of ten.", "at_100_C": {"easiest direction": {"r²SCAN": -9.7, "PBEsol": -11.2, "RPBE": -8.2, "spread": 3.0}, "perfect crystal": {"r²SCAN": -13.7, "PBEsol": -16.4, "RPBE": -12.4, "spread": 4.0}}, "at_400_C": {"easiest direction": {"r²SCAN": 0.6, "PBEsol": -0.2, "RPBE": 1.5, "spread": 1.7}, "perfect crystal": {"r²SCAN": -1.6, "PBEsol": -3.1, "RPBE": -0.9, "spread": 2.2}}}}, "structures": {"of": "Mo in place of Cu, with one Cu vacancy, at the interface, relaxed in r²SCAN", "cell_A": [[-3.7923, 15.3264, 0.0], [-11.3769, -10.9474, 0.0], [0.0, 0.0, 23.3596]], "interface_at_z_A": 11.68, "symbols": "Ru Ru Ru Ru Ru Ru Ru Ru Ru Ru Ru Ru Ru Ru Ru Ru Ru Ru Ru Ru Ru Ru Ru Ru Ru Ru Ru Ru Ru Ru Ru Ru Ru Ru Ru Ru Cu Cu Cu Cu Cu Cu Cu Cu Cu Cu Cu Cu Cu Cu Cu Cu Cu Cu Cu Cu Cu Cu Cu Cu Cu Cu Cu Cu Cu Cu Cu Cu Cu Cu Cu Cu Cu Cu Cu Ru Ru Ru Ru Ru Ru Ru Ru Ru Ru Ru Ru Ru Ru Ru Ru Ru Ru Ru Ru Ru Ru Ru Ru Ru Ru Ru Ru Ru Ru Ru Ru Ru Ru Ru Ru Ru Ru Ru Ru Ru Ru Ru Ru Ru Ru Ru Ru Ru Ru Ru Ru Ru Ru Ru Ru Ru Ru Ru Ru Ru Ru Ru Ru Ru Ru Ru Ru Ru Ru Ru Ru Ru Ru Ru Ru Ru Ru Ru Ru Ru Ru Ru Ru Ru Ru Ru Ru Ru Ru Ru Ru Ru Ru Ru Ru Ru Ru Ru Ru Ru Ru Ru Ru Ru Ru Ru Ru Cu Cu Cu Cu Cu Cu Cu Cu Cu Cu Cu Cu Cu Cu Cu Cu Cu Cu Cu Cu Cu Cu Cu Cu Cu Cu Cu Cu Cu Cu Cu Cu Cu Cu Cu Cu Cu Cu Cu Cu Cu Cu Cu Cu Cu Cu Cu Cu Cu Cu Cu Cu Cu Cu Cu Cu Cu Cu Cu Cu Cu Cu Cu Cu Cu Cu Cu Cu Cu Cu Cu Cu Cu Cu Cu Cu Cu Cu Cu Cu Cu Cu Cu Cu Cu Cu Cu Cu Cu Cu Cu Cu Cu Cu Cu Cu Cu Cu Cu Cu Cu Cu Cu Cu Cu Cu Cu Cu Cu Cu Cu Cu Cu Cu Cu Cu Cu Cu Cu Cu Cu Cu Cu Cu Cu Cu Cu Cu Cu Cu Cu Cu Cu Cu Cu Cu Cu Cu Cu Cu Cu Cu Cu Cu Cu Cu Cu Cu Cu Cu Cu Cu Cu Cu Cu Cu Cu Cu Cu Cu Cu Cu Cu Cu Cu Cu Cu Cu Cu Cu Cu Cu Cu Cu Cu Cu Cu Cu Cu Cu Cu Cu Cu Cu Cu Cu Cu Cu Cu Cu Cu Cu Cu Cu Cu Cu Cu Cu Cu Cu Cu Cu Cu Cu Cu Cu Cu Cu Cu Cu Cu Cu Cu Cu Cu Cu Cu Cu Cu Cu Cu Cu Cu Cu Cu Cu Cu Cu Cu Cu Cu Cu Mo", "lowest_form_A": [[-15.15, 4.38, 19.22], [-3.14, 3.22, 19.2], [-2.56, 0.69, 19.21], [-8.22, 4.76, 19.21], [-5.67, 4.04, 19.2], [-5.11, 1.44, 19.2], [-10.78, 5.44, 19.21], [-7.6, 2.21, 19.21], [-6.98, -0.37, 19.22], [-12.61, 3.62, 19.21], [-10.09, 2.89, 19.21], [-9.49, 0.32, 19.22], [-6.3, 6.56, 19.22], [5.71, 5.42, 19.2], [6.29, 2.88, 19.21], [0.62, 6.95, 19.21], [3.18, 6.23, 19.2], [3.74, 3.63, 19.2], [-1.93, 7.63, 19.21], [1.25, 4.4, 19.21], [1.86, 1.82, 19.22], [-3.76, 5.81, 19.21], [-1.25, 5.08, 19.21], [-0.64, 2.51, 19.22], [-12.62, 13.13, 19.22], [-0.62, 11.98, 19.2], [-0.04, 9.44, 19.21], [-5.7, 13.52, 19.21], [-3.14, 12.8, 19.2], [-2.58, 10.2, 19.2], [-8.25, 14.2, 19.21], [-5.07, 10.97, 19.21], [-4.46, 8.39, 19.22], [-10.09, 12.38, 19.21], [-7.57, 11.64, 19.21], [-6.96, 9.08, 19.22], [-2.05, 1.56, 21.5], [-12.31, 1.55, 21.6], [-13.63, 3.63, 21.5], [-8.44, -0.75, 21.44], [-9.72, 1.51, 21.48], [-11.02, 3.68, 21.46], [-5.84, -0.76, 21.48], [-7.1, 1.33, 21.5], [-8.45, 3.56, 21.46], [-3.31, -0.72, 21.46], [-4.51, 1.46, 21.6], [-5.96, 3.51, 21.6], [-7.22, 5.77, 21.48], [6.8, 3.75, 21.5], [-3.46, 3.74, 21.6], [-4.78, 5.82, 21.5], [0.41, 1.44, 21.44], [-0.87, 3.7, 21.48], [-2.17, 5.87, 21.46], [3.01, 1.43, 21.48], [1.75, 3.52, 21.5], [0.4, 5.75, 21.46], [5.54, 1.46, 21.46], [4.34, 3.64, 21.6], [2.89, 5.7, 21.6], [1.63, 7.96, 21.48], [0.48, 10.32, 21.5], [-9.78, 10.31, 21.6], [-11.1, 12.38, 21.5], [-5.91, 8.01, 21.44], [-7.19, 10.26, 21.48], [-8.49, 12.44, 21.46], [-3.31, 8.0, 21.48], [-4.57, 10.09, 21.5], [-5.92, 12.32, 21.46], [-0.78, 8.03, 21.46], [-1.98, 10.21, 21.6], [-3.43, 12.26, 21.6], [-4.69, 14.53, 21.48], [-1.04, 1.07, 12.82], [-4.24, 4.38, 12.84], [-3.56, 1.83, 12.83], [-9.23, 5.84, 12.83], [-6.71, 5.08, 12.83], [-6.12, 2.51, 12.83], [-5.46, 0.01, 12.82], [-8.63, 3.28, 12.73], [-8.05, 0.7, 12.81], [-7.38, -1.81, 12.82], [-11.2, 4.06, 12.8], [-10.52, 1.49, 12.79], [-6.32, 6.56, 14.95], [-3.17, 3.27, 14.96], [-2.54, 0.72, 14.95], [-8.22, 4.73, 14.9], [-5.69, 3.99, 14.95], [-5.06, 1.45, 14.96], [-10.75, 5.47, 14.91], [-7.6, 2.18, 14.91], [-6.96, -0.37, 14.94], [-12.64, 3.64, 14.95], [-10.12, 2.92, 14.89], [-9.49, 0.36, 14.95], [-1.06, 1.08, 17.1], [-4.21, 4.37, 17.11], [-3.59, 1.8, 17.12], [-9.28, 5.81, 17.07], [-6.75, 5.1, 17.09], [-6.13, 2.55, 17.11], [-5.49, -0.02, 17.1], [-8.65, 3.28, 17.06], [-8.02, 0.73, 17.09], [-13.7, 4.73, 17.1], [-11.16, 4.0, 17.08], [-10.54, 1.45, 17.1], [7.81, 3.26, 12.82], [4.61, 6.56, 12.83], [5.28, 4.02, 12.83], [-0.38, 8.04, 12.83], [2.12, 7.26, 12.83], [2.73, 4.69, 12.83], [3.38, 2.2, 12.83], [0.19, 5.44, 12.84], [0.8, 2.9, 12.82], [1.47, 0.38, 12.82], [-2.34, 6.24, 12.84], [-1.73, 3.66, 12.82], [2.52, 8.74, 14.94], [5.68, 5.46, 14.96], [6.31, 2.91, 14.95], [0.63, 6.92, 14.92], [3.16, 6.18, 14.96], [3.79, 3.64, 14.96], [-1.9, 7.67, 14.93], [1.26, 4.37, 14.94], [1.89, 1.82, 14.95], [-3.8, 5.83, 14.94], [-1.28, 5.1, 14.92], [-0.65, 2.54, 14.94], [7.79, 3.26, 17.1], [4.64, 6.56, 17.11], [5.26, 3.99, 17.12], [-0.43, 8.01, 17.08], [2.1, 7.29, 17.1], [2.72, 4.74, 17.11], [3.36, 2.17, 17.1], [0.2, 5.47, 17.08], [0.83, 2.91, 17.1], [-4.84, 6.92, 17.1], [-2.31, 6.19, 17.08], [-1.69, 3.64, 17.1], [1.5, 9.83, 12.82], [-1.76, 13.17, 12.78], [-1.04, 10.56, 12.79], [-6.71, 14.6, 12.84], [-4.22, 13.83, 12.84], [-3.59, 11.27, 12.83], [-2.94, 8.77, 12.82], [-6.13, 12.0, 12.84], [-5.51, 9.46, 12.82], [-4.84, 6.94, 12.82], [-8.66, 12.8, 12.83], [-8.05, 10.22, 12.83], [-3.79, 15.31, 14.95], [-0.64, 12.03, 14.95], [-0.0, 9.48, 14.95], [-5.69, 13.48, 14.92], [-3.16, 12.75, 14.97], [-2.52, 10.22, 14.95], [-8.22, 14.23, 14.93], [-5.06, 10.93, 14.93], [-4.43, 8.39, 14.95], [-10.12, 12.39, 14.94], [-7.6, 11.66, 14.92], [-6.96, 9.11, 14.94], [1.47, 9.84, 17.11], [-1.68, 13.12, 17.11], [-1.06, 10.56, 17.12], [-6.75, 14.57, 17.08], [-4.22, 13.86, 17.1], [-3.59, 11.3, 17.13], [-2.96, 8.74, 17.1], [-6.12, 12.03, 17.08], [-5.49, 9.48, 17.1], [-11.17, 13.49, 17.1], [-8.64, 12.76, 17.08], [-8.01, 10.2, 17.1], [-0.84, 0.68, 0.18], [-10.98, 0.71, 0.23], [-12.25, 2.93, 0.24], [-7.17, -1.48, 0.18], [-8.46, 0.68, 0.18], [-9.73, 2.89, 0.2], [-10.94, 5.09, 0.2], [-5.89, 0.69, 0.23], [-7.21, 2.84, 0.24], [-8.43, 5.04, 0.2], [-3.33, 0.68, 0.24], [-4.65, 2.88, 0.28], [-5.92, 5.05, 0.23], [-14.75, 4.32, 2.27], [-9.71, -0.07, 2.27], [-10.98, 2.13, 2.28], [-12.23, 4.34, 2.28], [-7.19, -0.05, 2.27], [-8.47, 2.12, 2.28], [-9.71, 4.32, 2.27], [-4.64, -0.06, 2.28], [-5.93, 2.13, 2.31], [-7.18, 4.31, 2.28], [-2.11, -0.08, 2.27], [-3.38, 2.12, 2.3], [-4.65, 4.33, 2.31], [-10.98, 3.57, 4.34], [-5.93, -0.8, 4.34], [-7.2, 1.38, 4.36], [-8.45, 3.57, 4.34], [-3.39, -0.81, 4.33], [-4.66, 1.38, 4.35], [-5.92, 3.57, 4.37], [-7.17, 5.75, 4.34], [-2.12, 1.36, 4.34], [-12.24, 1.37, 4.36], [-13.5, 3.57, 4.35], [-8.45, -0.81, 4.35], [-9.72, 1.37, 4.35], [-9.71, 2.81, 6.4], [-10.99, 5.01, 6.4], [-5.95, 0.64, 6.42], [-7.2, 2.83, 6.43], [-8.44, 5.01, 6.39], [-3.41, 0.62, 6.4], [-4.67, 2.82, 6.42], [-5.92, 5.01, 6.43], [-0.86, 0.61, 6.41], [-10.99, 0.61, 6.42], [-12.23, 2.81, 6.42], [-7.2, -1.55, 6.42], [-8.48, 0.62, 6.43], [-8.45, 2.1, 8.5], [-9.69, 4.27, 8.41], [-4.72, -0.11, 8.45], [-5.95, 2.1, 8.5], [-7.21, 4.28, 8.5], [-2.17, -0.12, 8.45], [-3.43, 2.05, 8.48], [-4.67, 4.25, 8.51], [-14.75, 4.26, 8.5], [-9.75, -0.17, 8.51], [-10.94, 2.03, 8.47], [-12.2, 4.22, 8.51], [-7.23, -0.1, 8.52], [-7.35, 5.76, 10.53], [-9.52, 1.23, 10.52], [-13.53, 3.51, 10.56], [-5.98, -0.98, 10.56], [-10.6, 3.39, 10.5], [-3.55, -0.9, 10.45], [-7.11, 1.37, 10.57], [-4.72, 1.32, 10.58], [-2.21, 1.35, 10.56], [-6.02, 3.61, 10.57], [-8.45, -0.92, 10.59], [8.01, 2.86, 0.18], [-2.13, 2.9, 0.23], [-3.4, 5.12, 0.24], [1.68, 0.71, 0.18], [0.39, 2.87, 0.18], [-0.88, 5.08, 0.19], [-2.1, 7.28, 0.2], [2.96, 2.88, 0.22], [1.64, 5.03, 0.23], [0.42, 7.23, 0.19], [5.52, 2.87, 0.24], [4.2, 5.07, 0.28], [2.93, 7.24, 0.22], [-5.91, 6.51, 2.27], [-0.86, 2.11, 2.26], [-2.13, 4.32, 2.28], [-3.39, 6.53, 2.28], [1.66, 2.13, 2.26], [0.38, 4.3, 2.27], [-0.86, 6.5, 2.26], [4.21, 2.13, 2.28], [2.92, 4.32, 2.29], [1.67, 6.5, 2.27], [6.74, 2.11, 2.27], [5.46, 4.31, 2.3], [4.2, 6.52, 2.3], [-2.13, 5.75, 4.34], [2.92, 1.39, 4.34], [1.65, 3.56, 4.34], [0.39, 5.75, 4.32], [5.46, 1.38, 4.34], [4.18, 3.57, 4.35], [2.93, 5.76, 4.34], [1.67, 7.94, 4.33], [6.72, 3.56, 4.34], [-3.39, 3.56, 4.36], [-4.65, 5.76, 4.36], [0.4, 1.37, 4.34], [-0.87, 3.55, 4.33], [-0.88, 4.98, 6.37], [-2.15, 7.19, 6.39], [2.91, 2.82, 6.41], [1.65, 5.0, 6.39], [0.39, 7.18, 6.37], [5.44, 2.82, 6.4], [4.18, 5.01, 6.41], [2.94, 7.2, 6.4], [7.98, 2.82, 6.41], [-2.13, 2.78, 6.4], [-3.4, 5.0, 6.42], [1.68, 0.62, 6.43], [0.39, 2.79, 6.41], [0.4, 4.23, 8.43], [-0.9, 6.4, 8.39], [4.14, 2.08, 8.45], [2.92, 4.28, 8.48], [1.68, 6.46, 8.42], [6.68, 2.08, 8.45], [5.43, 4.25, 8.48], [4.21, 6.45, 8.48], [-5.94, 6.45, 8.52], [-0.88, 2.03, 8.49], [-2.14, 4.19, 8.45], [-3.42, 6.42, 8.48], [1.66, 2.06, 8.51], [1.58, 7.92, 10.49], [-3.4, 3.46, 10.59], [-0.74, 3.49, 10.52], [-4.73, 5.65, 10.58], [2.9, 1.2, 10.56], [-2.12, 5.53, 10.47], [5.34, 1.31, 10.44], [1.73, 3.56, 10.55], [4.14, 3.5, 10.58], [0.43, 5.74, 10.4], [6.64, 3.52, 10.56], [2.94, 5.78, 10.56], [0.4, 1.34, 10.6], [1.69, 9.44, 0.18], [-8.45, 9.47, 0.22], [-9.72, 11.69, 0.24], [-4.64, 7.28, 0.18], [-5.93, 9.44, 0.18], [-7.2, 11.65, 0.19], [-8.42, 13.85, 0.2], [-3.36, 9.44, 0.22], [-4.68, 11.6, 0.23], [-5.9, 13.8, 0.19], [-0.8, 9.44, 0.24], [-2.12, 11.64, 0.28], [-3.39, 13.81, 0.22], [-12.23, 13.08, 2.27], [-7.18, 8.68, 2.26], [-8.46, 10.89, 2.28], [-9.71, 13.1, 2.28], [-4.66, 8.7, 2.26], [-5.94, 10.88, 2.27], [-7.18, 13.07, 2.26], [-2.12, 8.7, 2.28], [-3.4, 10.88, 2.3], [-4.65, 13.06, 2.28], [0.42, 8.68, 2.27], [-0.86, 10.88, 2.3], [-2.12, 13.08, 2.3], [-8.45, 12.33, 4.33], [-3.4, 7.96, 4.35], [-4.67, 10.14, 4.34], [-5.92, 12.32, 4.32], [-0.87, 7.94, 4.32], [-2.14, 10.14, 4.35], [-3.39, 12.32, 4.35], [-4.65, 14.51, 4.33], [0.4, 10.12, 4.35], [-9.72, 10.14, 4.35], [-10.98, 12.34, 4.35], [-5.92, 7.94, 4.34], [-7.19, 10.12, 4.33], [-7.19, 11.57, 6.38], [-8.47, 13.77, 6.38], [-3.42, 9.4, 6.42], [-4.66, 11.58, 6.4], [-5.93, 13.76, 6.38], [-0.89, 9.37, 6.4], [-2.13, 11.57, 6.42], [-3.38, 13.77, 6.4], [1.65, 9.37, 6.41], [-8.46, 9.37, 6.4], [-9.72, 11.58, 6.4], [-4.67, 7.2, 6.43], [-5.94, 9.38, 6.41], [-5.92, 10.84, 8.44], [-7.21, 13.02, 8.39], [-2.19, 8.62, 8.46], [-3.4, 10.86, 8.49], [-4.64, 13.06, 8.43], [0.35, 8.59, 8.44], [-0.89, 10.8, 8.49], [-2.1, 13.01, 8.49], [-12.24, 13.01, 8.49], [-7.2, 8.62, 8.49], [-8.44, 10.79, 8.44], [-9.72, 13.01, 8.47], [-4.69, 8.64, 8.51], [-4.78, 14.59, 10.53], [-9.67, 10.04, 10.58], [-7.06, 10.08, 10.53], [-10.98, 12.23, 10.57], [-3.49, 7.77, 10.57], [-8.4, 12.15, 10.46], [-1.04, 7.75, 10.46], [-4.61, 10.15, 10.55], [-2.21, 10.02, 10.56], [-5.9, 12.38, 10.41], [0.29, 9.91, 10.55], [-3.43, 12.4, 10.56], [-5.95, 7.89, 10.6], [-12.14, 1.28, 10.79]], "top_of_the_easiest_route_A": [[-15.15, 4.38, 19.22], [-3.14, 3.22, 19.2], [-2.56, 0.69, 19.21], [-8.22, 4.76, 19.21], [-5.67, 4.04, 19.2], [-5.11, 1.44, 19.2], [-10.78, 5.44, 19.21], [-7.6, 2.21, 19.21], [-6.98, -0.37, 19.22], [-12.61, 3.62, 19.21], [-10.09, 2.89, 19.21], [-9.49, 0.32, 19.22], [-6.3, 6.56, 19.22], [5.71, 5.42, 19.2], [6.29, 2.88, 19.21], [0.62, 6.95, 19.21], [3.18, 6.23, 19.2], [3.74, 3.63, 19.2], [-1.93, 7.63, 19.21], [1.25, 4.4, 19.21], [1.86, 1.82, 19.22], [-3.76, 5.81, 19.21], [-1.25, 5.08, 19.21], [-0.64, 2.51, 19.22], [-12.62, 13.13, 19.22], [-0.62, 11.98, 19.2], [-0.04, 9.44, 19.21], [-5.7, 13.52, 19.21], [-3.14, 12.8, 19.2], [-2.58, 10.2, 19.2], [-8.25, 14.2, 19.21], [-5.07, 10.97, 19.21], [-4.46, 8.39, 19.22], [-10.09, 12.38, 19.21], [-7.57, 11.64, 19.21], [-6.96, 9.08, 19.22], [-2.05, 1.56, 21.5], [-12.31, 1.55, 21.6], [-13.63, 3.63, 21.5], [-8.44, -0.75, 21.44], [-9.72, 1.51, 21.48], [-11.02, 3.68, 21.46], [-5.84, -0.76, 21.48], [-7.1, 1.33, 21.5], [-8.45, 3.56, 21.46], [-3.31, -0.72, 21.46], [-4.51, 1.46, 21.6], [-5.96, 3.51, 21.6], [-7.22, 5.77, 21.48], [6.8, 3.75, 21.5], [-3.46, 3.74, 21.6], [-4.78, 5.82, 21.5], [0.41, 1.44, 21.44], [-0.87, 3.7, 21.48], [-2.17, 5.87, 21.46], [3.01, 1.43, 21.48], [1.75, 3.52, 21.5], [0.4, 5.75, 21.46], [5.54, 1.46, 21.46], [4.34, 3.64, 21.6], [2.89, 5.7, 21.6], [1.63, 7.96, 21.48], [0.48, 10.32, 21.5], [-9.78, 10.31, 21.6], [-11.1, 12.38, 21.5], [-5.91, 8.01, 21.44], [-7.19, 10.26, 21.48], [-8.49, 12.44, 21.46], [-3.31, 8.0, 21.48], [-4.57, 10.09, 21.5], [-5.92, 12.32, 21.46], [-0.78, 8.03, 21.46], [-1.98, 10.21, 21.6], [-3.43, 12.26, 21.6], [-4.69, 14.53, 21.48], [-1.05, 1.06, 12.81], [-4.25, 4.38, 12.82], [-3.62, 1.8, 12.76], [-9.24, 5.82, 12.84], [-6.75, 5.05, 12.82], [-6.13, 2.52, 12.86], [-5.46, -0.01, 12.85], [-8.67, 3.23, 12.85], [-8.01, 0.76, 12.66], [-7.36, -1.83, 12.78], [-11.2, 4.03, 12.84], [-10.57, 1.45, 12.81], [-6.32, 6.54, 14.94], [-3.18, 3.25, 14.93], [-2.55, 0.71, 14.92], [-8.22, 4.72, 14.93], [-5.69, 3.99, 14.97], [-5.07, 1.45, 14.96], [-10.75, 5.46, 14.92], [-7.59, 2.17, 14.98], [-6.97, -0.38, 14.95], [-12.65, 3.63, 14.94], [-10.13, 2.89, 14.92], [-9.48, 0.34, 14.92], [-1.07, 1.07, 17.09], [-4.21, 4.36, 17.11], [-3.59, 1.8, 17.11], [-9.28, 5.81, 17.08], [-6.75, 5.09, 17.1], [-6.12, 2.54, 17.12], [-5.49, -0.02, 17.1], [-8.65, 3.27, 17.08], [-8.02, 0.72, 17.1], [-13.7, 4.73, 17.1], [-11.17, 4.0, 17.08], [-10.54, 1.44, 17.1], [7.81, 3.25, 12.81], [4.6, 6.56, 12.84], [5.28, 4.0, 12.83], [-0.38, 8.01, 12.84], [2.11, 7.23, 12.82], [2.73, 4.69, 12.83], [3.38, 2.19, 12.83], [0.18, 5.41, 12.84], [0.81, 2.88, 12.81], [1.46, 0.37, 12.81], [-2.35, 6.22, 12.83], [-1.74, 3.63, 12.82], [2.53, 8.74, 14.94], [5.67, 5.45, 14.96], [6.31, 2.9, 14.94], [0.63, 6.91, 14.92], [3.16, 6.18, 14.96], [3.78, 3.64, 14.96], [-1.9, 7.65, 14.92], [1.26, 4.36, 14.94], [1.89, 1.81, 14.94], [-3.8, 5.82, 14.94], [-1.28, 5.08, 14.91], [-0.65, 2.53, 14.93], [7.79, 3.26, 17.1], [4.64, 6.55, 17.12], [5.26, 3.98, 17.12], [-0.43, 8.0, 17.08], [2.1, 7.28, 17.1], [2.72, 4.73, 17.11], [3.36, 2.17, 17.1], [0.2, 5.46, 17.07], [0.83, 2.9, 17.1], [-4.85, 6.92, 17.1], [-2.32, 6.18, 17.07], [-1.69, 3.63, 17.09], [1.49, 9.79, 12.77], [-1.72, 13.13, 12.83], [-1.02, 10.57, 12.83], [-6.72, 14.56, 12.85], [-4.22, 13.8, 12.82], [-3.58, 11.26, 12.83], [-2.93, 8.76, 12.82], [-6.14, 11.97, 12.84], [-5.5, 9.45, 12.81], [-4.86, 6.94, 12.81], [-8.67, 12.78, 12.86], [-8.05, 10.21, 12.83], [-3.8, 15.3, 14.93], [-0.64, 12.02, 14.95], [-0.01, 9.47, 14.96], [-5.69, 13.47, 14.93], [-3.16, 12.75, 14.96], [-2.53, 10.21, 14.96], [-8.22, 14.21, 14.94], [-5.06, 10.92, 14.94], [-4.43, 8.38, 14.94], [-10.12, 12.38, 14.98], [-7.6, 11.65, 14.94], [-6.96, 9.1, 14.94], [1.47, 9.83, 17.1], [-1.68, 13.12, 17.11], [-1.06, 10.56, 17.12], [-6.75, 14.57, 17.08], [-4.22, 13.85, 17.1], [-3.59, 11.3, 17.11], [-2.96, 8.74, 17.1], [-6.12, 12.03, 17.08], [-5.49, 9.47, 17.1], [-11.17, 13.48, 17.1], [-8.64, 12.75, 17.08], [-8.01, 10.2, 17.1], [-0.83, 0.7, 0.18], [-10.97, 0.73, 0.22], [-12.24, 2.95, 0.24], [-7.16, -1.45, 0.18], [-8.45, 0.71, 0.18], [-9.72, 2.91, 0.19], [-10.94, 5.11, 0.19], [-5.88, 0.71, 0.23], [-7.2, 2.86, 0.24], [-8.43, 5.07, 0.19], [-3.32, 0.7, 0.24], [-4.64, 2.9, 0.28], [-5.92, 5.08, 0.22], [-14.74, 4.37, 2.26], [-9.7, -0.02, 2.27], [-10.97, 2.18, 2.28], [-12.22, 4.39, 2.27], [-7.17, -0.0, 2.27], [-8.45, 2.17, 2.27], [-9.7, 4.37, 2.26], [-4.63, -0.01, 2.28], [-5.91, 2.17, 2.3], [-7.17, 4.36, 2.27], [-2.09, -0.03, 2.27], [-3.37, 2.17, 2.3], [-4.64, 4.38, 2.29], [-10.96, 3.64, 4.33], [-5.91, -0.73, 4.35], [-7.18, 1.45, 4.35], [-8.43, 3.64, 4.32], [-3.37, -0.74, 4.34], [-4.64, 1.45, 4.35], [-5.9, 3.64, 4.34], [-7.15, 5.83, 4.33], [-2.11, 1.44, 4.34], [-12.22, 1.44, 4.34], [-13.48, 3.64, 4.34], [-8.43, -0.74, 4.35], [-9.7, 1.44, 4.34], [-9.69, 2.9, 6.38], [-10.96, 5.1, 6.38], [-5.91, 0.74, 6.41], [-7.17, 2.93, 6.39], [-8.42, 5.11, 6.38], [-3.39, 0.71, 6.41], [-4.63, 2.92, 6.4], [-5.88, 5.12, 6.4], [-0.84, 0.71, 6.41], [-10.96, 0.7, 6.4], [-12.21, 2.9, 6.4], [-7.16, -1.46, 6.43], [-8.43, 0.72, 6.44], [-8.37, 2.21, 8.47], [-9.68, 4.37, 8.4], [-4.7, 0.02, 8.48], [-5.91, 2.25, 8.44], [-7.13, 4.42, 8.44], [-2.13, 0.0, 8.46], [-3.42, 2.15, 8.5], [-4.62, 4.37, 8.48], [-14.73, 4.38, 8.49], [-9.68, 0.0, 8.51], [-10.92, 2.14, 8.45], [-12.21, 4.35, 8.44], [-7.12, 0.02, 8.55], [-7.22, 5.96, 10.53], [-12.15, 1.42, 10.57], [-9.49, 1.6, 10.54], [-13.46, 3.58, 10.56], [-5.83, -1.12, 10.59], [-10.89, 3.58, 10.44], [-3.49, -0.62, 10.46], [-5.78, 1.25, 10.62], [-8.36, 3.81, 10.46], [-2.17, 1.5, 10.55], [-5.91, 3.71, 10.58], [8.02, 2.89, 0.18], [-2.12, 2.92, 0.22], [-3.39, 5.14, 0.23], [1.68, 0.74, 0.18], [0.4, 2.9, 0.18], [-0.87, 5.1, 0.19], [-2.09, 7.3, 0.19], [2.96, 2.9, 0.22], [1.65, 5.06, 0.24], [0.42, 7.26, 0.19], [5.52, 2.9, 0.23], [4.21, 5.1, 0.28], [2.93, 7.27, 0.22], [-5.89, 6.56, 2.26], [-0.85, 2.17, 2.26], [-2.12, 4.37, 2.27], [-3.37, 6.58, 2.27], [1.67, 2.18, 2.26], [0.39, 4.36, 2.27], [-0.85, 6.56, 2.26], [4.22, 2.18, 2.28], [2.94, 4.36, 2.29], [1.68, 6.55, 2.28], [6.76, 2.16, 2.27], [5.48, 4.36, 2.3], [4.21, 6.57, 2.3], [-2.11, 5.84, 4.32], [2.94, 1.46, 4.33], [1.67, 3.64, 4.34], [0.41, 5.83, 4.33], [5.48, 1.45, 4.32], [4.2, 3.64, 4.34], [2.95, 5.83, 4.34], [1.69, 8.02, 4.34], [6.74, 3.63, 4.34], [-3.37, 3.64, 4.34], [-4.63, 5.84, 4.34], [0.42, 1.45, 4.34], [-0.86, 3.63, 4.33], [-0.85, 5.09, 6.38], [-2.12, 7.3, 6.38], [2.92, 2.92, 6.4], [1.68, 5.11, 6.4], [0.42, 7.3, 6.38], [5.46, 2.9, 6.39], [4.2, 5.09, 6.41], [2.96, 7.29, 6.4], [8.01, 2.91, 6.41], [-2.12, 2.88, 6.4], [-3.36, 5.1, 6.4], [1.68, 0.73, 6.41], [0.4, 2.9, 6.41], [0.42, 4.38, 8.45], [-0.86, 6.56, 8.4], [4.16, 2.18, 8.43], [2.93, 4.38, 8.48], [1.7, 6.59, 8.44], [6.72, 2.19, 8.45], [5.45, 4.34, 8.48], [4.22, 6.53, 8.47], [-5.88, 6.58, 8.49], [-0.86, 2.16, 8.49], [-2.11, 4.31, 8.44], [-3.37, 6.54, 8.45], [1.66, 2.19, 8.49], [1.55, 8.11, 10.53], [-3.37, 3.56, 10.57], [-0.73, 3.63, 10.52], [-4.62, 5.76, 10.56], [2.88, 1.34, 10.52], [-2.06, 5.7, 10.44], [5.35, 1.47, 10.43], [1.71, 3.68, 10.56], [4.13, 3.61, 10.57], [0.44, 5.92, 10.43], [6.68, 3.65, 10.56], [2.92, 5.86, 10.57], [0.43, 1.45, 10.59], [1.7, 9.46, 0.18], [-8.44, 9.49, 0.22], [-9.71, 11.71, 0.24], [-4.64, 7.31, 0.18], [-5.92, 9.47, 0.18], [-7.2, 11.67, 0.19], [-8.41, 13.87, 0.2], [-3.36, 9.47, 0.22], [-4.67, 11.62, 0.24], [-5.9, 13.82, 0.2], [-0.8, 9.46, 0.23], [-2.11, 11.66, 0.28], [-3.39, 13.84, 0.22], [-12.21, 13.13, 2.27], [-7.17, 8.74, 2.27], [-8.44, 10.94, 2.28], [-9.69, 13.15, 2.28], [-4.65, 8.76, 2.26], [-5.93, 10.93, 2.28], [-7.17, 13.12, 2.27], [-2.1, 8.75, 2.28], [-3.38, 10.93, 2.3], [-4.64, 13.11, 2.28], [0.44, 8.73, 2.27], [-0.84, 10.93, 2.3], [-2.11, 13.13, 2.29], [-8.43, 12.4, 4.34], [-3.38, 8.03, 4.33], [-4.65, 10.21, 4.34], [-5.91, 12.4, 4.34], [-0.84, 8.02, 4.32], [-2.11, 10.21, 4.35], [-3.38, 12.4, 4.35], [-4.63, 14.58, 4.34], [0.42, 10.2, 4.34], [-9.7, 10.2, 4.35], [-10.95, 12.41, 4.35], [-5.9, 8.02, 4.34], [-7.18, 10.2, 4.34], [-7.17, 11.67, 6.4], [-8.44, 13.87, 6.4], [-3.4, 9.5, 6.41], [-4.64, 11.68, 6.41], [-5.9, 13.86, 6.39], [-0.86, 9.48, 6.4], [-2.11, 11.67, 6.41], [-3.35, 13.86, 6.41], [1.69, 9.48, 6.42], [-8.44, 9.46, 6.41], [-9.69, 11.66, 6.4], [-4.64, 7.31, 6.41], [-5.92, 9.48, 6.42], [-5.9, 10.97, 8.47], [-7.18, 13.15, 8.44], [-2.16, 8.76, 8.44], [-3.38, 10.97, 8.48], [-4.6, 13.17, 8.45], [0.39, 8.77, 8.45], [-0.86, 10.93, 8.47], [-2.08, 13.12, 8.48], [-12.21, 13.13, 8.49], [-7.17, 8.73, 8.5], [-8.42, 10.88, 8.45], [-9.69, 13.07, 8.46], [-4.66, 8.78, 8.5], [-4.7, 14.72, 10.53], [-9.65, 10.14, 10.58], [-7.0, 10.17, 10.54], [-10.98, 12.24, 10.54], [-3.44, 7.9, 10.53], [-8.26, 12.21, 10.48], [-1.0, 7.99, 10.45], [-4.58, 10.26, 10.56], [-2.18, 10.19, 10.57], [-5.82, 12.56, 10.46], [0.34, 10.24, 10.54], [-3.34, 12.47, 10.58], [-5.89, 8.0, 10.6], [-8.36, -0.68, 10.73]]}, "run_times": ["search for forms and paths on the learned potential PET-MAD, 8 runs (107 to 417 atoms): 2 to 4,255 s each on 8 vCPUs (AMD EPYC, AMD EPYC 9755, Intel Xeon).", "search for forms and paths on the learned potential PET-MAD, 2 runs (416 to 418 atoms): 3,012 to 6,191 s each on 60 vCPUs (AMD EPYC).", "force constants on the learned potential PET-MAD, from which DFT's optimiser starts, 28 runs (416 to 417 atoms): 45 to 145 s each on 32 vCPUs (AMD EPYC 9755, Intel Xeon 6975P-C).", "r²SCAN relaxations of forms, paths and saddles in the DFT code, 30 runs (416 to 417 atoms): 66 to 435 s each on one H100.", "search for forms and paths on the learned potential PET-MAD, 5 runs (416 to 417 atoms): 2 to 672 s each on 32 vCPUs (AMD EPYC 9755).", "r²SCAN single point, with a search for lower electronic states, in the DFT code, 19 runs (107 to 417 atoms): 32 to 313 s each on one H100.", "PBEsol stresses of the perfect crystal, for its lattice, in the DFT code (1 atoms): 4 s on 16 vCPUs (AMD EPYC).", "PBEsol single point, with a search for lower electronic states, in the DFT code, 9 runs (107 to 417 atoms): 21 to 85 s each on one H100.", "RPBE stresses of the perfect crystal, for its lattice, in the DFT code (1 atoms): 5 s on 16 vCPUs (AMD EPYC).", "RPBE single point, with a search for lower electronic states, in the DFT code, 9 runs (107 to 417 atoms): 25 to 99 s each on one H100.", "r²SCAN relaxations of forms, paths and saddles in the DFT code, 8 runs (107 to 108 atoms): 783 to 1,714 s each on 8 vCPUs (AMD EPYC 9755).", "r²SCAN single point, with a search for lower electronic states, in the DFT code (108 atoms): 371 s on 16 vCPUs (AMD EPYC).", "PBEsol single point, with a search for lower electronic states, in the DFT code (108 atoms): 311 s on 8 vCPUs (AMD EPYC).", "RPBE single point, with a search for lower electronic states, in the DFT code (108 atoms): 339 s on 8 vCPUs (AMD EPYC)."]}